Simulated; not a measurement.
{"formula": "Ni2In", "space_group": "P6_3/mmc", "property": "plasma frequency and Fermi velocity", "method": {"name": "r²SCAN", "program": "The DFT code and BoltzTraP2 26.3.1", "known_error": "In our tests on 28 metals, its plasma frequencies missed the measured ones by 13% in the median and were mostly too high, most of all in the magnets Fe and FeSn, at 1.7 and 2.6 times the measured."}, "notes": ["BoltzTraP2 interpolated the bands from 520 irreducible k-points. The sums over the Fermi surface are at 300 K, without spin–orbit coupling. The plasma frequency is Drude's, unscreened. All electrons are taken to have one mean free path λ, which isn't calculated. Correlations that make electrons heavier are left out.", "The remaining notes are on the crystal's structure and ground state.", "A real form can lie above another if it is made at high pressure or temperature. DFT can also misrank two forms, as r²SCAN puts rutile above anatase, and hcp Co above bcc."], "caution": "The crystal's structure or ground state is in some doubt; see the notes after the results.", "values": {"plasma_frequency_eV": 4.23, "rms_fermi_velocity_1e5_m_per_s": 4.54, "resistivity_times_mean_free_path_1e-16_ohm_m2": 12.9, "lowest_plasma_frequency_eV": 3.0, "highest_plasma_frequency_eV": 4.72, "resistivity_times_mean_free_path_along_best_axis_1e-16_ohm_m2": 10.5, "resistivity_times_mean_free_path_along_worst_axis_1e-16_ohm_m2": 24.0}, "structure": {"cell": {"a": 4.263, "c": 5.187}, "sites": [["Ni", "2a", 0, 0, 0], ["Ni", "2c", "1/3", "2/3", 0.25], ["In", "2d", "1/3", "2/3", 0.75]], "relaxed_in": "r²SCAN", "starting_structure": "a measured one from the Crystallography Open Database"}, "ground_state": {"method": "r²SCAN", "program": "dft", "energy_above_hull_meV_per_atom": 138, "magnetic_order": "none"}, "notes_on_the_results": {"notes": ["The plasma frequency is 4.72 eV in the ab plane and 3.00 along c, with a root mean square of 4.23.", "The resistivity times λ is 10.5 × 10⁻¹⁶ Ω m² in the ab plane and 24.0 along c, with a harmonic mean of 12.9.", "The remaining notes are on the crystal's structure and ground state.", "Another structure of this formula, one from OQMD in space group Cm, lies 65 meV per atom below the crystal."]}, "run_times": {"this_property": ["r²SCAN single point with band energies, 4 runs (6 atoms, 648 k-points): from 13 s (bands at 80 k-points) to 23 s (bands at 320 k-points) on 4 vCPUs (AMD EPYC), summing to 77 s.", "r²SCAN single point with band energies (6 atoms, 648 k-points, bands at 520 k-points): 6 s on 16 vCPUs (AMD EPYC).", "BoltzTraP2, band interpolation and Boltzmann transport, 3 runs (6 atoms, 7 bands): from 8 s (520 irreducible k-points) to 10 s (210 irreducible k-points) on 4 vCPUs (AMD EPYC), summing to 27 s.", "Together these used 8.5 vCPU-minutes."]}}